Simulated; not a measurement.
{"formula": "C3H6IN3S2", "space_group": "C2/c", "property": "effective masses", "method": {"name": "r²SCAN+rVV10 without spin–orbit coupling or phonons, as the bare bands' conductivity masses, averaged over each edge's carriers at 300 K", "program": "The DFT code and BoltzTraP2 26.3.1"}, "notes": ["A carrier's mass is the harmonic mean over directions.", "The distance to the next band is the least at one k-point, among the states within 0.1 eV of the edge.", "Spin–orbit coupling on its heavy atoms can change the masses markedly.", "Coordinates of k are in the reciprocal axes of the conventional cell.", "The remaining notes are on the crystal's structure and ground state.", "In a crystal of molecules, the gap in r²SCAN+rVV10 was typically 35 to 45% narrower than by G₀W₀ in our tests.", "With spin–orbit coupling a gap in r²SCAN+rVV10 is usually too narrow, so it needn't be nearer the real one than the gap without."], "structure": {"cell": {"a": 10.979, "b": 18.893, "c": 8.125, "beta": 109.31}, "sites": [["C", "8f", 0.1733, 0.0936, 0.3504], ["C", "8f", 0.1864, 0.2205, 0.2078], ["C", "8f", 0.2014, 0.4005, 0.835], ["H", "8f", 0.0853, 0.0676, 0.5282], ["H", "8f", 0.0909, 0.4165, 0.9919], ["H", "8f", 0.1026, 0.2096, 0.0931], ["H", "8f", 0.1295, -0.0032, 0.4183], ["H", "8f", 0.1298, 0.4922, 0.8945], ["H", "8f", 0.1964, 0.2775, 0.2298], ["N", "8f", 0.1247, 0.0496, 0.4385], ["N", "8f", 0.1379, 0.4389, 0.916], ["N", "8f", 0.2242, 0.0655, 0.2384], ["S", "8f", 0.1647, 0.1833, 0.3999], ["S", "8f", 0.1691, 0.3098, 0.8278], ["I", "4e", 0, 0.3893, 0.25], ["I", "4e", 0, 0.8708, 0.25]], "relaxed_in": "r²SCAN+rVV10", "starting_structure": "a measured one from the Crystallography Open Database"}, "values": {"electron_mass_mₑ": 4.6, "electron_masses_by_direction_mₑ": {"at 4° from c": 3.0, "along b": 3.3, "at 4° from the normal to the bc plane": 45}, "electron_density_of_states_mass_mₑ": 6.4, "effective_density_of_conduction_states_at_300_K_per_cm3": 4.1e+20, "conduction_bottom_at": "near k = (0.5, 0, 0.07)", "distance_to_the_next_conduction_band_eV": 0.0, "hole_mass_mₑ": 6.5, "hole_masses_by_direction_mₑ": {"along [101]": 2.5, "along b": 22, "at 16° from [10−1]": 42}, "hole_density_of_states_mass_mₑ": 6.0, "effective_density_of_valence_states_at_300_K_per_cm3": 3.7e+20, "valence_top_at": "zone-boundary point k = (0, 1, 0)", "distance_to_the_next_valence_band_eV": 0.02}, "ground_state": {"method": "r²SCAN+rVV10", "program": "dft", "energy_above_hull_meV_per_atom": 139, "magnetic_order": "none"}, "notes_on_the_results": {"on_the_method": {"known_error": "We have no test on crystals of molecules or on bands as narrow as its electrons' and holes', whose masses depend strongly on the functional, and whose real carriers often hop as small polarons."}}, "run_times": {"this_property": ["r²SCAN+rVV10 single point with band energies, 6 runs (60 atoms, 12 k-points): from 13 s (bands at 1 k-point) to 2.1 min (bands at 320 k-points) on 16 vCPUs, summing to 6.2 min.", "BoltzTraP2, band interpolation and Boltzmann transport (60 atoms, 16 bands, 391 irreducible k-points): 5 s on 4 vCPUs (AMD EPYC).", "Together these used 99 vCPU-minutes."]}}